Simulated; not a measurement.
{"formula": "K2S", "space_group": "P6_3/mmc", "property": "Bader charges", "method": {"name": "r²SCAN+rVV10, with Bader's analysis of the density", "program": "our DFT code", "known_error": "In our tests on over 100 crystals, our DFT code's and VASP's mean charges of an element differed by 0.01 e in the median, and by about 0.3 e at most, in perchlorates, where our DFT code's match a calculation with all the electrons."}, "notes": ["A Bader charge is not an oxidation state: in a salt it's usually smaller, and in an alloy it also counts how the atoms share the space.", "Our own script averages the atoms' charges, and gives any maximum of the density on a bond between two like atoms of a non-metal or metalloid to those atoms.", "The remaining notes are on the crystal's structure and ground state.", "A real form can lie above another if it is made at high pressure or temperature. DFT can also misrank two forms, as r²SCAN puts rutile above anatase, and hcp Co above bcc.", "The gap in r²SCAN+rVV10 is typically 20 to 30% too narrow, by our tests."], "values": {"mean_charges_e": {"K": 0.77, "S": -1.54}, "mean_basin_volumes_Å3": {"K": 20.9, "S": 40.9}}, "structure": {"cell": {"a": 5.24, "c": 6.962}, "sites": [["K", "2a", 0, 0, 0], ["K", "2c", "1/3", "2/3", 0.25], ["S", "2d", "1/3", "2/3", 0.75]], "relaxed_in": "r²SCAN+rVV10", "starting_structure": "a calculated one from the Materials Project"}, "ground_state": {"method": "r²SCAN+rVV10", "program": "our DFT code", "energy_above_hull_meV_per_atom": 41, "magnetic_order": "none"}, "notes_on_the_results": {"notes": ["The remaining notes are on the crystal's structure and ground state.", "The crystal lies 41 meV per atom above another structure of this formula, a measured one (COD 1011375) in space group Fm-3m."]}, "run_times": {"this_property": ["Our DFT code, r²SCAN+rVV10 single point with Bader charges (6 atoms, 294 k-points): 7 s on 4 vCPUs (AMD EPYC)."]}}